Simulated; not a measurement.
{"subject": "A step of wet etching: the Si–O bond of Si(OH)₃–OSiH₃, attacked in water by H₃PO₄ with H₃O⁺, with 3 further water molecules", "context": "The cluster is a free molecule that stands for one site of SiO₂, with no lattice to hold it. The etchant is met in hot phosphoric acid. Clusters and etchants are crossed systematically, so this needn't be a workable etch, and one step's rate isn't a film's etch rate.", "cluster_smiles": "O[Si:1](O)(O)[O:2][SiH3]", "etchant_smiles": "[OH:3]P(O)(O)=O.[OH3+]", "numbered_atoms": "1 is the centre, 2 leaves it, and 3 or an atom like it attacks. Protons on N, O, S and halogens are free to move, so the names are of the starting forms.", "total_charge": 1, "method": {"search": "A learned potential (OrbMol-v2), with a correction for the solvent that we fitted to DFT, searched at random for the complexes, intermediates and saddles, with protons passing directly or by way of the other molecules. It kept only paths on which the named etchant breaks the named bond, though a water may bind the centre too, and which leave the cluster's other bonds whole. So an attack by another of the molecules, on another bond or on a capping group may be faster. Most of that search ran on a quicker network that we taught to copy the potential, which then refined the lowest. All structures are closed shells, so no path by way of radicals, or of the solid's own electrons and holes, was searched.", "structures_and_vibrations": "B3LYP-D4 in PySCF, in a C-PCM continuum of water with SMD's radii (but at least 2 Å for metals), then converged the lowest candidates, followed each saddle downhill to both its ends by relaxations in short steps, and gave the vibrations, by differences of its forces. Its basis is def2-SVP on H to F, and def2-TZVP on heavier atoms without the main groups' f functions, with diffuse functions on N, chalcogens and halogens. Every structure, vibration and energy here is from DFT or beyond. ", "energies": "Final energies are single points by PySCF, in the def2-TZVPD basis with density fitting, in SMD's continuum of water at 25 °C, with SMD18's radii for Br and I and at least 2 Å for each metal. Elements past Kr have def2's scalar-relativistic core potentials, and there is no other relativity, no spin–orbit coupling and no counterpoise correction. The second continuum is C-PCM, with 1.2 times the van der Waals radii (1.32 Å for H, and at least 2.4 Å for metals) and no surface tensions. The values in a vacuum are on the same structures. There most ions with two or more negative charges don't bind their last electrons, which only the basis holds in. CCSD(T) is a composite estimate of its basis limit in a vacuum, with ωB97M-V's solvation energy added: Hartree–Fock in quadruple zeta, MP2's correlation extrapolated from triple and quadruple zeta (both by PySCF), and Psi4's DLPNO-CCSD(T) less its local MP2 in triple zeta, with its normal cut-offs, but for a tight one on pairs and looser ones on triples. The bases are jun-cc-pV(n+d)Z for H, B to F and Al to Cl, cc-pwCVnZ for the d block, and aug-cc-pwCVnZ less its highest diffuse shell for the heavier p block, with core potentials from Cu on. The d block's outer cores and the heavier p block's d shells are correlated, and other cores are frozen. On 14 small reactions of ours, the local approximation was 0.014 eV (0.6% of their mean size) from canonical CCSD(T) on average, and at most 0.04 eV (3%), and bound every complex a little too weakly.", "charges_and_bond_orders": "Charges, Wiberg's bond orders (both in intrinsic atomic orbitals) and frontier levels are ωB97M-V's in SMD. Atoms are numbered by their lines in that point's own structure, and angles are in degrees.", "free_energies": "A free energy adds to each method's energy the zero-point and thermal terms of a rigid rotor and harmonic oscillator, with Grimme's free-rotor entropy for soft modes, at 1 mol/L. Each state is the lowest arrangement that was found for it, with no symmetry number or entropy of conformers, so values are for one bond. Changes of conformer and of hydrogen bonds, the moves of protons away from an intermediate's centre or within the reactants' and products' complexes, and a metal's uptake of water are all taken to be fast.", "barriers_and_rates": "The barrier is the largest rise in free energy along the path, from the separate reactants, their complex, or any intermediate that is reached before that rise's top. B3LYP-D4, with estimated thermal terms, judges which minima off the path are so reached. But where such a minimum seemed deep enough to raise the barrier, and its way in lay within about 30 kJ/mol of that top, ωB97M-V at 25 °C settles it for all methods. Every method's barrier is along the path that is lowest by ωB97M-V, which needn't be its own lowest. Rates are Eyring's, with no tunnelling or recrossing. The continuum is that of pure water at 25 °C at every temperature, which is a rough stand-in for a hot or concentrated bath, and its own entropy is counted in the energy. Bringing molecules together costs a gas's entropy here, so a barrier from the separate reactants probably grows too fast with temperature, by roughly 15 kJ/mol in 100 K, and these rates give no reliable activation energy."}, "known_errors": "These calculations missed their check against measurements, in every method. On 31 measured rates of molecules in water, ωB97M-V's barriers are 13 kJ/mol (17%) off on average, which is over a hundredfold in rate. It orders 49 of 53 clearly different pairs of molecules' rates rightly, but its differences are about as far off as the measured ones are large. Against 19 etch rates of Si, Ge and their compounds, each taken as one site's barrier, it's 27 kJ/mol (30%) off, and orders only 16 of 21 clear pairs rightly, so it doesn't predict selectivities. Its 22 activation energies are 30 kJ/mol (51%) too low on average. No molecule tested an oxidation, fluoride's attack on Si, or any bond of Si or Ge but Si–O, and nothing tested HfO₂, ZrO₂, a low-k film or any III–V compound but AlN. For Si–O bonds, ωB97M-V's barriers are 13 kJ/mol (19%) too high on average for four methylsiloxanes with H₃O⁺ and OH⁻, but 30 (30%) too low against six etch rates of silica. In our own tests, three new searches in place of the one, with an earlier and less thorough way of following them up, moved 102 barriers by 4 kJ/mol (6%) on average, 13 of them by over 10, and by at most 26. Converging and vibrating the structures again in a triple-zeta basis on every atom moved 21 smaller cases' barriers by 1.2 kJ/mol (1.4%) on average, and by at most 4. The forces leave out the grid's response. Adding it, on a finer grid, moved 34 structures' free energies by 0.3 kJ/mol on average (0.4% of a typical barrier), and by at most 3.", "separate_reactants": {"about": "The zero of every level is the cluster alone at 1 mol/L, and the etchant together with its waters at 1 mol/L, each in the continuum. That leaves out the coming together of H₃PO₄ and H₃O⁺ from a dilute bath, whose free energy is +10 kJ/mol by ωB97M-V at 1 mol/L, from three waters round each. The etchant's waters are arranged as in a further search, for forms with fewer hydrogen bonds, whose softer vibrations lower the free energy. ", "cluster": {"centre": "Si2", "centre's_charge": 1.97, "centre's_neighbours": [{"atoms": "Si2–O5", "group": "O(Si), which leaves", "length_ang": 1.618, "bond_order": 0.72, "charge": -1.03, "hydrogen_bonds_accepted": 0}, {"atoms": "Si2–O1", "group": "OH", "length_ang": 1.633, "bond_order": 0.75, "charge": -0.91, "hydrogen_bonds_accepted": 0, "angle_from_the_leaving_atom": 112}, {"atoms": "Si2–O3", "group": "OH", "length_ang": 1.638, "bond_order": 0.75, "charge": -0.92, "hydrogen_bonds_accepted": 0, "angle_from_the_leaving_atom": 105}, {"atoms": "Si2–O4", "group": "OH", "length_ang": 1.633, "bond_order": 0.75, "charge": -0.91, "hydrogen_bonds_accepted": 0, "angle_from_the_leaving_atom": 112}], "highest_filled_eV": -11.136, "lowest_empty_eV": 0.59}, "etchant_with_its_waters": {"molecules": "H₄PO₄⁺ + 4 H₂O", "highest_filled_eV": -12.009, "imaginary_modes_counted_as_real_per_cm": ["22i"]}}, "mechanism": "associative: the centre takes a new group, and the bond breaks afterwards", "lowest_path_found": [{"point": "the reactants' complex", "molecules": "Si₂H₆O₄ + H₃PO₄ + H₃O⁺ + 3 H₂O", "free_energy_at_25_C_kJ_per_mol": {"ωB97M-V": 26.2, "PBE0-D3(BJ)": 17.1, "r²SCAN-D4": 19.7, "LC-ωPBE-D3(BJ)": 28.7, "ωB97M-V in C-PCM": 34.4}, "energy_without_thermal_terms_by_ωB97M-V_kJ_per_mol": -67.0, "centre": "Si2", "centre's_charge": 1.95, "centre's_neighbours": [{"atoms": "Si2–O5", "group": "O(Si), which leaves", "length_ang": 1.617, "bond_order": 0.73, "charge": -1.02, "hydrogen_bonds_accepted": 0}, {"atoms": "Si2–O1", "group": "OH", "length_ang": 1.651, "bond_order": 0.7, "charge": -0.88, "hydrogen_bonds_accepted": 1, "angle_from_the_leaving_atom": 111}, {"atoms": "Si2–O3", "group": "OH", "length_ang": 1.632, "bond_order": 0.76, "charge": -0.92, "hydrogen_bonds_accepted": 0, "angle_from_the_leaving_atom": 108}, {"atoms": "Si2–O4", "group": "OH", "length_ang": 1.625, "bond_order": 0.78, "charge": -0.93, "hydrogen_bonds_accepted": 0, "angle_from_the_leaving_atom": 106}]}, {"point": "saddle 1", "what": "Between the two ends of its descents, Si2–O11 forms, H30 moves from O7 to O13 and H32 moves from O15 to O4.", "unstable_mode_per_cm": "146i", "that_mode_mostly_changes": ["O4–H32", "Si2–O11", "O15–H32"], "free_energy_at_25_C_kJ_per_mol": {"ωB97M-V": 74.1, "PBE0-D3(BJ)": 73.5, "r²SCAN-D4": 69.4, "LC-ωPBE-D3(BJ)": 76.9, "ωB97M-V in C-PCM": 78.2}, "energy_without_thermal_terms_by_ωB97M-V_kJ_per_mol": -18.8, "centre": "Si2", "centre's_charge": 1.89, "centre's_neighbours": [{"atoms": "Si2–O5", "group": "O(Si), which leaves", "length_ang": 1.627, "bond_order": 0.7, "charge": -1.02, "hydrogen_bonds_accepted": 0}, {"atoms": "Si2–O1", "group": "OH", "length_ang": 1.642, "bond_order": 0.76, "charge": -0.9, "hydrogen_bonds_accepted": 0, "angle_from_the_leaving_atom": 122}, {"atoms": "Si2–O3", "group": "OH", "length_ang": 1.649, "bond_order": 0.73, "charge": -0.89, "hydrogen_bonds_accepted": 1, "angle_from_the_leaving_atom": 116}, {"atoms": "Si2–O4", "group": "OH", "length_ang": 1.738, "bond_order": 0.56, "charge": -0.82, "hydrogen_bonds_accepted": 1, "angle_from_the_leaving_atom": 94}, {"atoms": "Si2–O11", "group": "O(P)", "length_ang": 2.149, "bond_order": 0.27, "charge": -0.99, "hydrogen_bonds_accepted": 0, "angle_from_the_leaving_atom": 86}], "other_changing_bonds": [{"atoms": "O4–H32", "length_ang": 1.346, "bond_order": 0.3}, {"atoms": "O7–H30", "length_ang": 1.04, "bond_order": 0.62}, {"atoms": "O13–H30", "length_ang": 1.487, "bond_order": 0.21}, {"atoms": "O15–H32", "length_ang": 1.106, "bond_order": 0.53}]}, {"point": "intermediate 1", "what": "an adduct", "molecules": "Si₂H₉PO₈ + H₃O⁺ + 3 H₂O", "free_energy_at_25_C_kJ_per_mol": {"ωB97M-V": 60.8, "PBE0-D3(BJ)": 58.8, "r²SCAN-D4": 58.3, "LC-ωPBE-D3(BJ)": 60.9}, "energy_without_thermal_terms_by_ωB97M-V_kJ_per_mol": -40.5, "centre": "Si2", "centre's_charge": 1.89, "centre's_neighbours": [{"atoms": "Si2–O5", "group": "O(Si), which leaves", "length_ang": 1.632, "bond_order": 0.7, "charge": -1.02, "hydrogen_bonds_accepted": 0}, {"atoms": "Si2–O1", "group": "OH", "length_ang": 1.652, "bond_order": 0.74, "charge": -0.91, "hydrogen_bonds_accepted": 0, "angle_from_the_leaving_atom": 122}, {"atoms": "Si2–O3", "group": "OH", "length_ang": 1.66, "bond_order": 0.71, "charge": -0.89, "hydrogen_bonds_accepted": 1, "angle_from_the_leaving_atom": 116}, {"atoms": "Si2–O4", "group": "OH₂", "length_ang": 1.931, "bond_order": 0.37, "charge": -0.7, "hydrogen_bonds_accepted": 0, "angle_from_the_leaving_atom": 86}, {"atoms": "Si2–O11", "group": "O(P)", "length_ang": 1.789, "bond_order": 0.51, "charge": -0.97, "hydrogen_bonds_accepted": 0, "angle_from_the_leaving_atom": 96}]}, {"point": "saddle 2", "what": "Between the two ends of its descents, H27 moves from O12 to O5.", "unstable_mode_per_cm": "452i", "that_mode_mostly_changes": ["O5–H27", "O12–H27"], "free_energy_at_25_C_kJ_per_mol": {"ωB97M-V": 81.1, "PBE0-D3(BJ)": 79.1, "r²SCAN-D4": 76.3, "LC-ωPBE-D3(BJ)": 81.4, "ωB97M-V in C-PCM": 102.1}, "energy_without_thermal_terms_by_ωB97M-V_kJ_per_mol": -17.1, "centre": "Si2", "centre's_charge": 1.89, "centre's_neighbours": [{"atoms": "Si2–O5", "group": "O(Si), which leaves", "length_ang": 1.799, "bond_order": 0.49, "charge": -0.92, "hydrogen_bonds_accepted": 1}, {"atoms": "Si2–O1", "group": "OH₂", "length_ang": 1.864, "bond_order": 0.44, "charge": -0.71, "hydrogen_bonds_accepted": 0, "angle_from_the_leaving_atom": 180}, {"atoms": "Si2–O3", "group": "OH", "length_ang": 1.647, "bond_order": 0.74, "charge": -0.89, "hydrogen_bonds_accepted": 0, "angle_from_the_leaving_atom": 90}, {"atoms": "Si2–O4", "group": "OH", "length_ang": 1.65, "bond_order": 0.75, "charge": -0.9, "hydrogen_bonds_accepted": 0, "angle_from_the_leaving_atom": 94}, {"atoms": "Si2–O10", "group": "O(P)", "length_ang": 1.682, "bond_order": 0.6, "charge": -0.97, "hydrogen_bonds_accepted": 0, "angle_from_the_leaving_atom": 89}], "other_changing_bonds": [{"atoms": "O5–H27", "length_ang": 1.264, "bond_order": 0.36}, {"atoms": "O12–H27", "length_ang": 1.164, "bond_order": 0.46}]}, {"point": "intermediate 2", "what": "an adduct", "molecules": "Si₂H₁₀PO₈⁺ + 4 H₂O", "free_energy_at_25_C_kJ_per_mol": {"ωB97M-V": 73.7, "PBE0-D3(BJ)": 71.8, "r²SCAN-D4": 71.0, "LC-ωPBE-D3(BJ)": 73.7, "ωB97M-V in C-PCM": 82.9}, "energy_without_thermal_terms_by_ωB97M-V_kJ_per_mol": -24.1, "centre": "Si2", "centre's_charge": 1.9, "centre's_neighbours": [{"atoms": "Si2–O5", "group": "OH(Si), which leaves", "length_ang": 1.841, "bond_order": 0.44, "charge": -0.85, "hydrogen_bonds_accepted": 0}, {"atoms": "Si2–O1", "group": "OH₂", "length_ang": 1.84, "bond_order": 0.46, "charge": -0.71, "hydrogen_bonds_accepted": 0, "angle_from_the_leaving_atom": 177}, {"atoms": "Si2–O3", "group": "OH", "length_ang": 1.645, "bond_order": 0.74, "charge": -0.89, "hydrogen_bonds_accepted": 0, "angle_from_the_leaving_atom": 87}, {"atoms": "Si2–O4", "group": "OH", "length_ang": 1.645, "bond_order": 0.76, "charge": -0.9, "hydrogen_bonds_accepted": 0, "angle_from_the_leaving_atom": 93}, {"atoms": "Si2–O10", "group": "O(P)", "length_ang": 1.67, "bond_order": 0.63, "charge": -0.97, "hydrogen_bonds_accepted": 0, "angle_from_the_leaving_atom": 89}]}, {"point": "saddle 3", "what": "Between the two ends of its descents, Si2–O5 breaks and H30 moves from O1 to O14.", "unstable_mode_per_cm": "241i", "that_mode_mostly_changes": ["O1–H30", "O14–H30"], "free_energy_at_25_C_kJ_per_mol": {"ωB97M-V": 77.2, "PBE0-D3(BJ)": 75.9, "r²SCAN-D4": 74.0, "LC-ωPBE-D3(BJ)": 79.1, "ωB97M-V in C-PCM": 84.8}, "energy_without_thermal_terms_by_ωB97M-V_kJ_per_mol": -7.0, "centre": "Si2", "centre's_charge": 1.91, "centre's_neighbours": [{"atoms": "Si2–O5", "group": "OH(Si), which leaves", "length_ang": 2.11, "bond_order": 0.28, "charge": -0.84, "hydrogen_bonds_accepted": 0}, {"atoms": "Si2–O1", "group": "OH", "length_ang": 1.712, "bond_order": 0.6, "charge": -0.82, "hydrogen_bonds_accepted": 1, "angle_from_the_leaving_atom": 178}, {"atoms": "Si2–O3", "group": "OH", "length_ang": 1.644, "bond_order": 0.74, "charge": -0.89, "hydrogen_bonds_accepted": 0, "angle_from_the_leaving_atom": 80}, {"atoms": "Si2–O4", "group": "OH", "length_ang": 1.64, "bond_order": 0.76, "charge": -0.9, "hydrogen_bonds_accepted": 0, "angle_from_the_leaving_atom": 86}, {"atoms": "Si2–O10", "group": "O(P)", "length_ang": 1.665, "bond_order": 0.62, "charge": -0.97, "hydrogen_bonds_accepted": 0, "angle_from_the_leaving_atom": 83}], "other_changing_bonds": [{"atoms": "O1–H30", "length_ang": 1.288, "bond_order": 0.34}, {"atoms": "O14–H30", "length_ang": 1.141, "bond_order": 0.49}], "other_imaginary_modes_counted_as_real_per_cm": ["20i"]}, {"point": "the products' complex", "molecules": "SiH₅PO₇ + SiH₄O + H₃O⁺ + 3 H₂O", "free_energy_at_25_C_kJ_per_mol": {"ωB97M-V": 44.7, "PBE0-D3(BJ)": 34.9, "r²SCAN-D4": 36.1, "LC-ωPBE-D3(BJ)": 44.7, "ωB97M-V in C-PCM": 51.9}, "energy_without_thermal_terms_by_ωB97M-V_kJ_per_mol": -45.5, "centre": "Si2", "centre's_charge": 1.96, "centre's_neighbours": [{"atoms": "Si2–O5", "group": "OH(Si), which leaves", "length_ang": 3.88, "bond_order": 0, "charge": -0.88, "hydrogen_bonds_accepted": 1}, {"atoms": "Si2–O1", "group": "OH", "length_ang": 1.634, "bond_order": 0.75, "charge": -0.88, "hydrogen_bonds_accepted": 1}, {"atoms": "Si2–O3", "group": "OH", "length_ang": 1.621, "bond_order": 0.79, "charge": -0.89, "hydrogen_bonds_accepted": 0}, {"atoms": "Si2–O4", "group": "OH", "length_ang": 1.619, "bond_order": 0.78, "charge": -0.91, "hydrogen_bonds_accepted": 1}, {"atoms": "Si2–O10", "group": "O(P)", "length_ang": 1.649, "bond_order": 0.65, "charge": -0.97, "hydrogen_bonds_accepted": 0}]}], "barrier": {"at_25_C_kJ_per_mol": {"ωB97M-V": 81.1, "PBE0-D3(BJ)": 79.1, "r²SCAN-D4": 76.3, "LC-ωPBE-D3(BJ)": 81.4, "ωB97M-V in C-PCM": 102.1}, "range_over_the_methods_kJ_per_mol": 25.8, "that_range_as_percent_of_ωB97M-V's_barrier": 32, "by_ωB97M-V_it_runs": "from the separate reactants to saddle 2", "its_parts_by_ωB97M-V_kJ_per_mol": {"energy_in_a_vacuum": 41.0, "the_continuum": -58.1, "zero_point_energy": 24.2, "thermal_enthalpy": -11.2, "minus_T_times_entropy": 85.1}, "the_same_rise_by_the_structures'_B3LYP-D4_kJ_per_mol": 72.9}, "rates": [{"celsius": 25, "barrier_by_ωB97M-V_kJ_per_mol": 81.1, "log10_of_the_rate_per_second_with_1_mol_per_L_of_etchant_with_its_parts_together": {"ωB97M-V": -1.4, "PBE0-D3(BJ)": -1.1, "r²SCAN-D4": -0.6, "LC-ωPBE-D3(BJ)": -1.5, "ωB97M-V in C-PCM": -5.1}}, {"celsius": 80, "barrier_by_ωB97M-V_kJ_per_mol": 95.4, "log10_of_the_rate_per_second_with_1_mol_per_L_of_etchant_with_its_parts_together": {"ωB97M-V": -1.2, "PBE0-D3(BJ)": -1.0, "r²SCAN-D4": -0.5, "LC-ωPBE-D3(BJ)": -1.3, "ωB97M-V in C-PCM": -4.4}}, {"celsius": 160, "barrier_by_ωB97M-V_kJ_per_mol": 116.0, "log10_of_the_rate_per_second_with_1_mol_per_L_of_etchant_with_its_parts_together": {"ωB97M-V": -1.0, "PBE0-D3(BJ)": -0.8, "r²SCAN-D4": -0.5, "LC-ωPBE-D3(BJ)": -1.1, "ωB97M-V in C-PCM": -3.6}}], "another_path": {"mechanism": "associative: the centre takes a new group, and the bond breaks afterwards", "points": ["the reactants' complex", "saddle 1", "intermediate 1", {"point": "saddle 4", "what": "Between the two ends of its descents, H27 moves from O12 to O5 and H30 moves from O1 to O14.", "unstable_mode_per_cm": "556i", "that_mode_mostly_changes": ["O5–H27", "O12–H27"], "free_energy_at_25_C_kJ_per_mol": {"ωB97M-V": 85.1, "PBE0-D3(BJ)": 74.7, "r²SCAN-D4": 71.0, "LC-ωPBE-D3(BJ)": 80.8, "ωB97M-V in C-PCM": 97.8}, "energy_without_thermal_terms_by_ωB97M-V_kJ_per_mol": -6.9, "centre": "Si2", "centre's_charge": 1.89, "centre's_neighbours": [{"atoms": "Si2–O5", "group": "O(Si), which leaves", "length_ang": 1.838, "bond_order": 0.46, "charge": -0.91, "hydrogen_bonds_accepted": 1}, {"atoms": "Si2–O1", "group": "OH", "length_ang": 1.773, "bond_order": 0.54, "charge": -0.81, "hydrogen_bonds_accepted": 1, "angle_from_the_leaving_atom": 179}, {"atoms": "Si2–O3", "group": "OH", "length_ang": 1.656, "bond_order": 0.73, "charge": -0.89, "hydrogen_bonds_accepted": 0, "angle_from_the_leaving_atom": 87}, {"atoms": "Si2–O4", "group": "OH", "length_ang": 1.672, "bond_order": 0.7, "charge": -0.88, "hydrogen_bonds_accepted": 1, "angle_from_the_leaving_atom": 90}, {"atoms": "Si2–O10", "group": "O(P)", "length_ang": 1.69, "bond_order": 0.6, "charge": -0.97, "hydrogen_bonds_accepted": 0, "angle_from_the_leaving_atom": 89}], "other_changing_bonds": [{"atoms": "O1–H30", "length_ang": 1.318, "bond_order": 0.32}, {"atoms": "O5–H27", "length_ang": 1.233, "bond_order": 0.39}, {"atoms": "O12–H27", "length_ang": 1.191, "bond_order": 0.44}, {"atoms": "O14–H30", "length_ang": 1.116, "bond_order": 0.51}]}, {"point": "intermediate 3", "what": "an adduct", "molecules": "Si₂H₉PO₈ + H₃O⁺ + 3 H₂O", "free_energy_at_25_C_kJ_per_mol": {"ωB97M-V": 70.7, "PBE0-D3(BJ)": 70.2, "r²SCAN-D4": 68.5, "LC-ωPBE-D3(BJ)": 72.5, "ωB97M-V in C-PCM": 78.9}, "energy_without_thermal_terms_by_ωB97M-V_kJ_per_mol": -24.0, "centre": "Si2", "centre's_charge": 1.89, "centre's_neighbours": [{"atoms": "Si2–O5", "group": "OH(Si), which leaves", "length_ang": 1.927, "bond_order": 0.37, "charge": -0.84, "hydrogen_bonds_accepted": 0}, {"atoms": "Si2–O1", "group": "OH", "length_ang": 1.641, "bond_order": 0.74, "charge": -0.9, "hydrogen_bonds_accepted": 0, "angle_from_the_leaving_atom": 84}, {"atoms": "Si2–O3", "group": "OH", "length_ang": 1.654, "bond_order": 0.73, "charge": -0.91, "hydrogen_bonds_accepted": 0, "angle_from_the_leaving_atom": 86}, {"atoms": "Si2–O4", "group": "OH", "length_ang": 1.681, "bond_order": 0.66, "charge": -0.85, "hydrogen_bonds_accepted": 1, "angle_from_the_leaving_atom": 88}, {"atoms": "Si2–O11", "group": "O(P)", "length_ang": 1.761, "bond_order": 0.53, "charge": -0.97, "hydrogen_bonds_accepted": 0, "angle_from_the_leaving_atom": 179}]}, {"point": "saddle 5", "what": "Between the two ends of its descents, Si2–O5 breaks.", "unstable_mode_per_cm": "109i", "that_mode_mostly_changes": ["Si2–O5"], "free_energy_at_25_C_kJ_per_mol": {"ωB97M-V": 85.9, "PBE0-D3(BJ)": 82.1, "r²SCAN-D4": 81.4, "LC-ωPBE-D3(BJ)": 88.6, "ωB97M-V in C-PCM": 92.0}, "energy_without_thermal_terms_by_ωB97M-V_kJ_per_mol": -17.7, "centre": "Si2", "centre's_charge": 1.92, "centre's_neighbours": [{"atoms": "Si2–O5", "group": "OH(Si), which leaves", "length_ang": 2.183, "bond_order": 0.25, "charge": -0.86, "hydrogen_bonds_accepted": 0}, {"atoms": "Si2–O1", "group": "OH", "length_ang": 1.684, "bond_order": 0.66, "charge": -0.88, "hydrogen_bonds_accepted": 1, "angle_from_the_leaving_atom": 178}, {"atoms": "Si2–O3", "group": "OH", "length_ang": 1.639, "bond_order": 0.76, "charge": -0.88, "hydrogen_bonds_accepted": 0, "angle_from_the_leaving_atom": 79}, {"atoms": "Si2–O4", "group": "OH", "length_ang": 1.657, "bond_order": 0.72, "charge": -0.86, "hydrogen_bonds_accepted": 1, "angle_from_the_leaving_atom": 83}, {"atoms": "Si2–O10", "group": "O(P)", "length_ang": 1.666, "bond_order": 0.62, "charge": -0.96, "hydrogen_bonds_accepted": 0, "angle_from_the_leaving_atom": 83}]}, "the products' complex"], "barrier_at_25_C_kJ_per_mol": {"ωB97M-V": 85.9, "PBE0-D3(BJ)": 82.1, "r²SCAN-D4": 81.4, "LC-ωPBE-D3(BJ)": 88.6, "ωB97M-V in C-PCM": 97.8}}, "net_reaction": {"about": "That bond's reaction with the neutral reagent, between separate molecules in the continuum with no explicit water, each at 1 mol/L but for water, which is pure. Against eight measured equilibria, ωB97M-V's net reactions are 28 kJ/mol (109%) too favourable for the four in which HF replaces a borate's OH, and 6 (47%) off on average for the rest.", "smiles": "O=P(O)(O)O + O[Si](O)(O)O[SiH3] >> O=P(O)(O)O[Si](O)(O)O + O[SiH3]", "free_energy_at_25_C_kJ_per_mol": {"ωB97M-V": 12.1, "PBE0-D3(BJ)": 12.0, "r²SCAN-D4": 12.3, "LC-ωPBE-D3(BJ)": 12.2, "CCSD(T)": 12.9, "ωB97M-V in C-PCM": 11.0}, "energy_without_thermal_terms_by_ωB97M-V_kJ_per_mol": 6.0}, "other_saddles_or_held_points": {"about": "These are the structures' own B3LYP-D4 energies, with no thermal terms, above the reactants' complex. None is on the paths above.", "list": [{"between": ["the reactants' complex", "an adduct"], "is_a_saddle": true, "energy_kJ_per_mol": 55.7, "changing_bonds_ang": ["Si–O 2.29"]}, {"between": ["the products' complex", "intermediate 1"], "is_a_saddle": true, "energy_kJ_per_mol": 84.3, "changing_bonds_ang": ["Si–O 1.91", "O–H 1.41", "O–H 1.18", "O–H 1.24", "O–H 1.07"]}, {"between": ["the products' complex", "an adduct"], "is_a_saddle": true, "energy_kJ_per_mol": 87.5, "changing_bonds_ang": ["Si–O 1.91", "O–H 1.19", "O–H 1.23"]}]}, "starts_in_the_search": 9977, "series": ["Si–OSiH₃, with OH or F on the centre, in which what changes is the number of F groups on the centre", "Si–OSiH₃, with OH or OSiH₃ on the centre, in which what changes is the number of OSiH₃ groups on the centre", "Si(OH)₂–OSiH₃, with OH or O⁻ on the centre, in which what changes is the number of O⁻ groups on the centre", "Si(OH)₃ bound to another Si through O, in which what changes is the group that leaves", "Si–OSiH₃, with OH or CH₃ on the centre, in which what changes is the number of CH₃ groups on the centre", "Si–OSiH₃, with OH or H on the centre, in which what changes is the number of H groups on the centre", "Si–OSiH₃, with OH or NH₂ on the centre, in which what changes is the number of NH₂ groups on the centre", "Si(OH)₃ bound to SiH₃ through a bridge, in which what changes is the bridge", "Si(OH)₃–OSiH₃ with each etchant"], "structures_ang": {"the separate cluster": ["O -1.291 1.929 0.038", "Si -0.788 0.436 0.470", "O 0.247 0.451 1.739", "O -2.203 -0.311 0.795", "O 0.019 -0.307 -0.720", "Si 1.414 -0.958 -1.309", "H -0.630 2.605 -0.171", "H -0.037 0.858 2.571", "H -2.192 -1.245 1.052", "H 2.207 0.100 -1.977", "H 2.203 -1.549 -0.201", "H 1.050 -2.008 -2.287"], "the reactants' complex": ["O 0.180 -0.648 1.454", "Si -1.383 -0.868 0.971", "O -2.041 0.622 0.862", "O -1.449 -1.743 -0.396", "O -2.230 -1.698 2.071", "Si -2.668 -1.921 3.643", "O 1.273 1.696 1.502", "P 1.325 2.319 0.073", "O 1.736 3.824 0.303", "O -0.163 2.264 -0.433", "O 2.296 1.716 -0.878", "O 2.147 -0.706 -1.665", "O -0.646 1.934 -2.954", "O 2.124 -2.239 0.470", "O -0.235 -0.760 -2.629", "H 0.872 -1.297 1.167", "H -1.501 1.306 0.415", "H -1.042 -1.383 -1.222", "H -1.458 -2.111 4.477", "H -3.522 -3.128 3.709", "H -3.423 -0.739 4.125", "H 0.857 0.769 1.547", "H 1.168 4.334 0.908", "H -0.318 2.202 -1.435", "H 2.233 0.261 -1.330", "H 1.216 -0.779 -2.086", "H 2.171 -1.317 -0.862", "H -0.023 2.356 -3.569", "H -1.527 2.246 -3.221", "H 1.895 -3.168 0.298", "H 2.955 -2.263 0.972", "H -0.367 -1.264 -3.447", "H -0.453 0.182 -2.840"], "saddle 1": ["O -2.791 -0.994 -0.695", "Si -1.434 -0.070 -0.626", "O -1.196 0.974 0.627", "O -1.992 1.136 -1.747", "O -0.114 -0.429 -1.508", "Si 0.616 -1.444 -2.568", "O 1.790 -1.778 0.465", "P 0.519 -2.114 1.281", "O 0.605 -3.690 1.291", "O 0.716 -1.642 2.761", "O -0.774 -1.610 0.721", "O 0.877 2.585 -0.120", "O 2.722 0.560 0.276", "O -0.883 0.326 3.317", "O -0.295 2.763 -2.429", "H -0.508 1.055 3.837", "H -1.072 0.641 1.543", "H -2.817 1.592 -1.521", "H 0.438 -2.856 -2.154", "H 0.019 -1.261 -3.914", "H 2.055 -1.107 -2.623", "H 2.087 1.306 0.149", "H -0.155 -4.143 1.698", "H 0.106 -0.886 3.048", "H 0.106 2.136 0.312", "H 1.036 3.402 0.380", "H 0.252 2.407 -3.153", "H -2.780 -1.774 -0.122", "H 3.248 0.794 1.057", "H 2.121 -0.793 0.419", "H -1.703 0.075 3.774", "H -1.084 2.029 -2.181", "H 0.287 2.809 -1.595"], "intermediate 1": ["O -2.859 -0.896 -0.742", "Si -1.370 -0.224 -0.500", "O -1.164 0.980 0.625", "O -1.982 1.141 -1.720", "O -0.133 -0.434 -1.543", "Si 0.786 -1.409 -2.484", "O 1.661 -1.681 0.702", "P 0.359 -2.130 1.277", "O 0.322 -3.705 1.130", "O 0.222 -1.884 2.822", "O -0.894 -1.546 0.607", "O 1.065 2.387 0.118", "O 2.758 0.524 0.338", "O -0.875 0.437 3.322", "O -0.130 2.858 -2.360", "H -0.317 1.085 3.783", "H -1.068 0.723 1.571", "H -2.761 1.646 -1.433", "H 0.651 -2.827 -2.073", "H 0.340 -1.274 -3.893", "H 2.200 -0.982 -2.382", "H 3.233 0.447 -0.509", "H -0.469 -4.140 1.495", "H -0.186 -0.998 3.079", "H 0.203 1.970 0.390", "H 1.219 3.129 0.725", "H 0.412 2.559 -3.107", "H -3.021 -1.702 -0.230", "H 2.073 1.306 0.248", "H 2.253 -0.383 0.501", "H -1.706 0.403 3.824", "H -1.277 1.814 -2.007", "H 0.457 2.806 -1.573"], "saddle 2": ["O -1.691 0.268 1.585", "Si -1.173 0.261 -0.205", "O -2.357 1.349 -0.560", "O -1.347 -1.378 -0.144", "O -0.675 0.262 -1.934", "Si -1.551 0.792 -3.264", "O 1.676 1.659 2.231", "P 1.620 0.765 1.057", "O 2.795 1.082 0.046", "O 0.331 0.896 0.201", "O 1.750 -0.743 1.495", "O 1.633 -0.438 -2.196", "O 1.811 -2.448 -0.526", "O -0.915 2.351 2.936", "O -0.547 -1.606 3.003", "H -1.322 -0.488 2.151", "H -3.013 1.544 0.125", "H -1.169 -1.844 -0.974", "H -2.889 0.164 -3.273", "H -1.660 2.266 -3.279", "H -0.768 0.339 -4.437", "H -1.167 3.212 2.568", "H 2.669 0.695 -0.847", "H 1.742 -1.293 -1.670", "H 1.884 -0.610 -3.120", "H 1.798 -1.424 0.756", "H 0.522 -0.101 -2.119", "H 2.583 -3.036 -0.574", "H 1.032 -3.030 -0.532", "H -1.479 1.119 2.099", "H 0.050 2.257 2.753", "H -0.539 -1.400 3.951", "H 0.367 -1.441 2.697"], "intermediate 2": ["O -1.484 -0.361 1.780", "Si -1.225 -0.217 -0.036", "O -2.602 0.669 -0.189", "O -1.089 -1.856 -0.071", "O -1.068 -0.079 -1.865", "Si -2.145 0.661 -2.952", "O 1.059 2.019 2.073", "P 1.416 1.030 1.026", "O 2.503 1.602 0.064", "O 0.205 0.633 0.118", "O 2.043 -0.311 1.562", "O 0.975 -1.047 -2.847", "O 3.295 -0.046 -1.811", "O -1.428 1.820 3.110", "O 0.380 -1.787 3.036", "H -0.872 -0.974 2.279", "H -3.180 0.783 0.579", "H -0.963 -2.271 -0.936", "H -3.460 -0.002 -2.880", "H -2.235 2.106 -2.671", "H -1.519 0.430 -4.273", "H -0.521 2.061 2.791", "H 2.826 0.982 -0.665", "H 1.819 -0.702 -2.458", "H 0.986 -2.007 -2.705", "H 1.473 -0.870 2.166", "H -0.159 -0.488 -2.282", "H 3.849 -0.748 -1.429", "H 3.845 0.369 -2.496", "H -1.550 0.508 2.326", "H -2.019 2.514 2.777", "H 0.421 -1.673 4.000", "H 0.420 -2.745 2.879"], "saddle 3": ["O -1.159 0.302 1.838", "Si -0.962 0.180 0.143", "O -2.299 0.996 -0.358", "O -0.884 -1.458 0.094", "O -0.669 0.094 -1.946", "Si -1.793 0.485 -3.137", "O 2.110 2.008 1.763", "P 1.932 1.076 0.621", "O 2.792 1.509 -0.617", "O 0.462 1.040 0.093", "O 2.321 -0.382 1.039", "O 1.907 -0.099 -2.523", "O 2.302 -2.207 -0.848", "O -0.024 1.902 3.266", "O -2.929 -1.271 3.026", "H -1.816 -0.294 2.300", "H -2.890 1.304 0.346", "H -0.834 -1.860 -0.785", "H -3.014 -0.313 -2.910", "H -2.089 1.932 -3.140", "H -1.160 0.105 -4.423", "H 0.168 1.505 4.134", "H 2.567 0.990 -1.449", "H 2.138 -0.968 -2.116", "H 2.202 -0.126 -3.447", "H 2.324 -1.096 0.325", "H 0.295 0.028 -2.223", "H 3.076 -2.794 -0.878", "H 1.530 -2.793 -0.775", "H -0.594 1.144 2.632", "H 0.863 2.020 2.789", "H -3.334 -0.861 3.807", "H -2.538 -2.096 3.356"], "the products' complex": ["O -1.903 0.795 1.861", "Si -1.459 0.032 0.486", "O -2.628 -0.081 -0.630", "O -0.926 -1.454 0.848", "O -0.109 -0.878 -3.035", "Si -1.525 -0.693 -3.898", "O 1.833 2.422 -0.062", "P 1.257 1.138 -0.545", "O 1.259 1.086 -2.098", "O -0.231 0.985 -0.065", "O 2.023 -0.146 -0.086", "O 0.052 -2.858 -1.220", "O 1.456 -0.973 2.321", "O 0.378 1.320 3.443", "O 1.455 3.229 2.320", "H -2.698 0.509 2.338", "H -3.006 0.712 -1.041", "H -0.594 -2.039 0.115", "H -2.510 -1.705 -3.453", "H -2.035 0.678 -3.671", "H -1.235 -0.872 -5.340", "H -0.506 1.216 3.023", "H 0.747 0.303 -2.506", "H -0.426 -3.668 -1.463", "H 0.970 -3.138 -1.064", "H 1.912 -0.445 0.875", "H -0.029 -1.643 -2.403", "H 0.640 -1.452 2.067", "H 2.029 -1.617 2.766", "H 0.865 0.501 3.182", "H 1.641 2.927 1.353", "H 2.311 3.423 2.743", "H 0.992 2.387 2.838"], "saddle 4": ["O -1.824 0.167 1.967", "Si -1.413 -0.116 0.266", "O -2.767 0.647 -0.307", "O -1.303 -1.758 0.561", "O -0.963 -0.401 -1.493", "Si -1.828 0.061 -2.853", "O 1.631 1.412 2.279", "P 1.476 0.876 0.896", "O 2.230 1.793 -0.115", "O -0.014 0.814 0.453", "O 2.087 -0.560 0.700", "O 1.279 -1.207 -1.929", "O 2.240 1.164 -2.686", "O -0.534 1.396 3.623", "O 0.943 -2.403 2.046", "H -2.482 -0.429 2.356", "H -3.354 1.027 0.362", "H -1.195 -2.310 -0.229", "H -3.148 -0.601 -2.898", "H -1.968 1.531 -2.936", "H -1.000 -0.412 -3.990", "H -0.437 0.868 4.435", "H 2.215 1.552 -1.092", "H 1.713 -0.413 -2.351", "H 1.714 -1.270 -1.049", "H 1.695 -1.301 1.304", "H 0.169 -0.839 -1.707", "H 3.104 1.276 -3.115", "H 1.610 1.675 -3.222", "H -1.155 0.820 2.896", "H 0.388 1.443 3.174", "H 0.042 -2.292 1.660", "H 0.849 -2.211 2.992"], "intermediate 3": ["O 0.759 1.018 0.786", "Si 0.578 -0.096 -0.405", "O 0.404 0.346 -1.990", "O 0.937 -1.706 -0.083", "O 2.465 0.194 -0.668", "Si 3.446 1.250 0.227", "O -3.593 -0.185 0.278", "P -2.281 -0.954 0.665", "O -1.960 -0.680 2.180", "O -2.514 -2.421 0.468", "O -1.150 -0.364 -0.195", "O 3.417 -0.961 -2.742", "O -3.430 2.438 0.596", "O -0.616 -3.695 -0.460", "O -1.363 1.862 2.315", "H -0.007 1.336 1.314", "H -0.504 0.286 -2.320", "H 1.878 -1.936 -0.042", "H 3.483 0.827 1.638", "H 2.994 2.646 0.071", "H 4.783 1.085 -0.388", "H -3.562 0.817 0.370", "H -1.743 0.283 2.383", "H -1.498 -3.214 -0.089", "H 4.378 -1.097 -2.696", "H 2.872 -0.248 -1.500", "H 3.277 -0.428 -3.542", "H -3.193 2.923 -0.212", "H -4.245 2.858 0.918", "H 0.091 -2.954 -0.377", "H -0.741 -3.884 -1.408", "H -1.265 2.391 3.121", "H -2.097 2.260 1.790"], "saddle 5": ["O -1.915 0.467 1.256", "Si -1.407 -0.198 -0.205", "O -2.745 -0.065 -1.140", "O -0.903 -1.665 0.378", "O -0.691 -1.025 -2.094", "Si -1.329 -0.622 -3.590", "O 1.343 2.463 0.718", "P 1.277 1.323 -0.340", "O 1.730 1.966 -1.700", "O -0.225 0.943 -0.478", "O 2.160 0.152 -0.065", "O 1.760 -1.878 -1.896", "O 1.130 -0.146 3.844", "O -0.204 1.940 2.708", "O 1.392 -1.526 1.770", "H -2.556 -0.043 1.773", "H -3.485 0.423 -0.746", "H -0.735 -2.361 -0.276", "H -2.603 -1.337 -3.809", "H -1.527 0.840 -3.691", "H -0.331 -1.059 -4.596", "H 0.750 2.326 1.545", "H 1.242 2.759 -1.988", "H 2.291 -1.763 -2.699", "H 2.083 -1.193 -1.267", "H 1.821 -0.893 1.106", "H 0.264 -1.365 -2.078", "H 0.623 0.655 3.558", "H 0.590 -0.573 4.528", "H -0.937 1.453 2.242", "H -0.611 2.680 3.185", "H 0.487 -1.697 1.380", "H 1.262 -0.979 2.666"]}, "run_times": ["search by a learned potential (OrbMol-v2) plus a model of solvation (33 atoms): 788 s on 32 vCPUs (Intel Xeon).", "convergence of saddles, with the descents to their ends, by B3LYP-D4 in C-PCM water, in PySCF, 10 runs (33 atoms): 844 to 1,459 s each on 16 vCPUs (AMD EPYC, Intel Xeon).", "relaxation of the lowest candidates by B3LYP-D4 in C-PCM water, in PySCF, 7 runs (33 atoms): 91 to 1,244 s each on 16 vCPUs (AMD EPYC, Intel Xeon).", "vibrations by B3LYP-D4 in C-PCM water, in PySCF, 10 runs (33 atoms): 1,004 to 1,516 s each on 32 vCPUs (AMD EPYC, Intel Xeon).", "def2-TZVPD single points in PySCF, in four functionals in SMD water, and in ωB97M-V also in C-PCM and a vacuum, 15 runs (33 atoms): 1,010 to 2,157 s each on 8 vCPUs (AMD EPYC, Intel Xeon).", "search by a learned potential (OrbMol-v2) plus a model of solvation, 4 runs (12 to 21 atoms): 74 to 1,065 s each on 16 vCPUs (AMD EPYC, Intel Xeon).", "relaxation of the lowest candidates by B3LYP-D4 in C-PCM water, in PySCF, 3 runs (6 to 12 atoms): 17 to 195 s each on 4 vCPUs (AMD EPYC).", "vibrations by B3LYP-D4 in C-PCM water, in PySCF, 3 runs (6 to 12 atoms): 21 to 177 s each on 4 vCPUs (AMD EPYC).", "relaxation of the lowest candidates by B3LYP-D4 in C-PCM water, in PySCF, 3 runs (14 to 21 atoms): 169 to 338 s each on 8 vCPUs (AMD EPYC, Intel Xeon).", "vibrations by B3LYP-D4 in C-PCM water, in PySCF, 3 runs (14 to 21 atoms): 196 to 357 s each on 16 vCPUs (AMD EPYC, Intel Xeon).", "def2-TZVPD single points in PySCF, in four functionals in SMD water, and in ωB97M-V also in C-PCM and a vacuum, 6 runs (6 to 21 atoms): 39 to 501 s each on 4 vCPUs (AMD EPYC, Intel Xeon).", "search by a learned potential (OrbMol-v2) plus a model of solvation, 2 runs (6 to 8 atoms): 18 to 161 s each on 4 vCPUs (AMD EPYC)."]}